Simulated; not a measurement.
{"formula": "Ca5AuZn2", "space_group": "I4/mcm", "property": "plasma frequency and Fermi velocity", "method": {"name": "r²SCAN", "program": "The DFT code and BoltzTraP2 26.3.1", "known_error": "In our tests on 28 metals, its plasma frequencies missed the measured ones by 13% in the median and were mostly too high, most of all in the magnets Fe and FeSn, at 1.7 and 2.6 times the measured."}, "notes": ["BoltzTraP2 interpolated the bands from 2041 irreducible k-points. The sums over the Fermi surface are at 300 K, without spin–orbit coupling. The plasma frequency is Drude's, unscreened. All electrons are taken to have one mean free path λ, which isn't calculated. Correlations that make electrons heavier are left out."], "structure": {"cell": {"a": 7.557, "c": 15.951}, "sites": [["Ca", "4c", 0, 0, 0], ["Ca", "16l", 0.1761, 0.6761, 0.1499], ["Au", "4a", 0, 0, 0.25], ["Zn", "8h", 0.3863, 0.8863, 0]], "relaxed_in": "r²SCAN", "starting_structure": "a calculated one from the Alexandria database"}, "values": {"plasma_frequency_eV": 2.7, "rms_fermi_velocity_1e5_m_per_s": 3.1, "resistivity_times_mean_free_path_1e-16_ohm_m2": 23.3, "lowest_plasma_frequency_eV": 2.35, "highest_plasma_frequency_eV": 2.85, "resistivity_times_mean_free_path_along_best_axis_1e-16_ohm_m2": 21.8, "resistivity_times_mean_free_path_along_worst_axis_1e-16_ohm_m2": 26.9}, "ground_state": {"method": "r²SCAN", "program": "dft", "energy_above_hull_meV_per_atom": 14, "magnetic_order": "none"}, "notes_on_the_results": {"notes": ["The plasma frequency is 2.85 eV in the ab plane and 2.35 along c, with a root mean square of 2.70. On their own k-mesh, these sums have 0.83 states per eV and atom at the Fermi level.", "The resistivity times λ is 21.8 × 10⁻¹⁶ Ω m² in the ab plane and 26.9 along c, with a harmonic mean of 23.3."]}, "run_times": {"this_property": ["r²SCAN single point with band energies, 12 runs (16 atoms, 147 k-points): from 10 s (bands at 22 k-points) to 79 s (bands at 1,020 k-points) on 16 vCPUs (AMD EPYC), summing to 9.7 min.", "BoltzTraP2, band interpolation and Boltzmann transport, 6 runs (16 atoms, 11 bands): from 3 s (22 irreducible k-points) to 30 s (2,041 irreducible k-points) on 4 vCPUs (AMD EPYC), summing to 49 s.", "Together these used 2.6 vCPU-hours."]}}